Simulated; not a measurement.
{"property": "XPS core-level shifts at a defect", "host": "monoclinic HfO₂", "formula": "HfO2", "space_group": "P2_1/c", "defect": "Lu on a site of Hf", "symbol": "Lu_Hf(-1)", "charge": -1, "series": ["Core-level shifts of the host's atoms around a guest on a site of Hf in monoclinic HfO₂"], "method": "Every value is calculated by DFT, and not measured, in the plane-wave PAW program VASP 6.6.1. The cell has 144 sites, on a lattice from r²SCAN in our DFT code, with one mean-value k-point, a cutoff of 410 eV, a finer grid for the density than usual and the PAW files Hf_sv_GW, Lu and O. The start is the lowest state of this charge in an earlier search of many sites, shapes and spins, in r²SCAN and HSE06. Its relaxation is in the meta-GGA r²SCAN, as a closed shell. That state's bonds, charges and core levels are used to choose at most three atoms, within 5.5 Å of the defect. On that structure, r²SCAN, the screened hybrid HSE06 and the GGA PBEsol give each one's binding energy as the difference of two total energies (ΔSCF), without and with a whole core hole. Its electron leaves the cell, the valence electrons relax, and the atoms and the other core electrons are held. The hole has no spin, and there is no spin–orbit coupling. Such an energy holds a constant of the PAW file, so only its shift is given, from a reference in the same supercell. Our own code aligns each cell with the perfect one by its far atoms' core levels, and takes out the potential of a charged defect's images, as Kumagai and Oba's point charges (Phys. Rev. B 89, 195205) in the crystal's calculated static permittivity. Bader charges are from critic2, with the smooth valence density summed in the whole density's basins, so they can differ from all-electron ones. The warm-ups start from neutral atoms' density, which in a charged cell draws a harmless warning from VASP's mixer (BRMIX).", "definitions": "A positive shift is to a higher binding energy. It's that between two peaks of one sample, with one Fermi level, in the limit of few defects. A defect that moves the Fermi level also moves all the peaks together, which isn't counted. A charged defect's own potential is counted, with no screening by free carriers or by a nearby defect of the other sign. The initial-state part is from the Kohn–Sham core level in the ground state, and the screening part is the rest, which is negative where the electrons screen the hole better than at the reference. The final state is the one that an SCF with a closed shell reached, and there are no satellites, widths or intensities. Few atoms lie beside a dilute defect, so a shift doesn't show that its peak could be seen. A small v is a vacancy.", "lab_check": "This method missed its lab check, whose mark was a mean miss of 25%. On 36 shifts of a host's atom with one or two known bonds changed, r²SCAN's mean miss was 0.63 eV, or 56% of the measured shifts' mean size (59% in HSE06 and 52% in PBEsol). Of the 34 that were measured at 0.3 eV or more, it gave 33 the right sign and 1 almost no shift, but it gave the smaller shift of Si–H in silicon the wrong sign. All are lines of O, C, Si, Ge or As, so no metal's line was checked, and none was measured at a lone defect in a bulk crystal. They are of the same bond at a surface, at an interface or in a film, where its strain, screening and charge differ. Our shift was too large in 13 of the 14 where our defect was charged (mostly O–H), and too small in 15 of the 22 where it was neutral. On 6 shifts between two forms of a guest, mostly in heavily doped or implanted samples, r²SCAN's mean miss was 2.55 eV (89%), with every sign right. Most of that miss is from two shifts in SiO₂ between forms of opposite charge, which it made about 2.5 times too large.", "known_error": "In our tests in r²SCAN, a cell about twice as large moved 35 shifts at 16 charged defects by a mean 0.02 eV (1.5% of their mean size) and at most 0.08, and 12 shifts at 6 neutral ones by a mean 0.04 eV (6%) and at most 0.15, at a deep defect in silicon. A cutoff of 600 eV with harder PAW files for the light elements moved 20 shifts by a mean 0.01 eV (0.7%). Like atoms' core levels in the perfect cells differ by up to 0.04 eV, and mostly by under 0.01, so a shift of under 0.1 eV means little. Searching 61 defects again, with three times the random moves, found a lower state at 7 of their 183 stable charges (4%).", "notes": ["Lu's own line isn't given, as this defect is the reference for Lu's other forms in this crystal.", "In our tests on a few gas molecules, this PAW file for Hf, with its frozen core, made Hf 4f shifts from the HfO₂ molecule's line about 0.3 eV (19%) larger than all-electron ΔSCF's in PySCF."], "lines": [{"line": "O 1s", "atom": "O2", "which": "the O whose bonds the defect changes most, or one of several such, which is on or near a site of its own, 2.1 Å from the nearest part of the defect", "neighbours_in_r²SCAN": "2 Hf at 2.00 to 2.08 Å and 1 Lu at 2.14 Å", "Bader_charge_in_r²SCAN_e": -1.31, "against": "the line of O on the same kind of site in the perfect crystal", "shift_eV": {"r²SCAN": -0.55, "HSE06": -0.58, "PBEsol": -0.52}, "shift_from_the_mean_line_of_all_its_sites_eV": {"r²SCAN": -0.79, "HSE06": -0.84, "PBEsol": -0.75}, "agreement_between_methods": "The three methods agree on the sign. They span 0.06 eV, or 11% of their mean size.", "parts_in_r²SCAN_eV": {"initial_state": -0.59, "screening": 0.04}, "alignment_and_images_included_in_r²SCAN_eV": -0.25, "reference_sites_in_r²SCAN": [{"share": 0.5, "neighbours": "4 Hf at 2.14 to 2.25 Å", "Bader_charge_e": -1.36, "shift_from_the_mean_eV": 0.24}, {"is_this_atom's": true, "share": 0.5, "neighbours": "3 Hf at 2.04 to 2.14 Å", "Bader_charge_e": -1.3, "shift_from_the_mean_eV": -0.24}]}, {"line": "Hf 4f", "atom": "Hf9", "which": "of the Hf at and around the defect, the one with the largest initial-state shift, which is on or near a site of its own, 3.3 Å from the nearest part of the defect", "neighbours_in_r²SCAN": "7 O at 2.03 to 2.25 Å", "Bader_charge_in_r²SCAN_e": 2.65, "against": "the line of Hf in the perfect crystal", "shift_eV": {"r²SCAN": -0.3, "HSE06": -0.31, "PBEsol": -0.29}, "agreement_between_methods": "The three methods agree on the sign. They span 0.02 eV, or 7% of their mean size.", "parts_in_r²SCAN_eV": {"initial_state": -0.3, "screening": 0.0}, "alignment_and_images_included_in_r²SCAN_eV": -0.25, "reference_sites_in_r²SCAN": [{"neighbours": "7 O at 2.04 to 2.25 Å", "Bader_charge_e": 2.66}]}], "structure_in_r²SCAN": {"shape": "One Lu lies on a 7-fold site of Hf, with 7 O at 2.14 to 2.33 Å.", "largest_force_eV_per_Å": 0.02, "triplet_above_the_closed_shell_at_this_structure_and_k_point_eV": 4.7, "nearest_and_most_shifted_atoms": {"columns": "atom, x, y and z (Å from the defect's middle), Bader charge (e), and initial-state shift (eV; Hf 4f and O 1s) from its own site in the perfect crystal, or for one of the defect's own atoms from its reference", "rows": ["Lu1 0.000 0.000 0.000 +2.20 –", "O2 1.203 -1.611 -0.743 -1.31 -0.59", "O3 1.820 1.089 0.317 -1.31 -0.50", "O4 -0.692 1.514 -1.473 -1.37 -0.42", "O5 0.778 -0.694 1.986 -1.31 -0.46", "O6 -1.633 -1.184 1.042 -1.37 -0.45", "O7 -1.137 1.587 1.232 -1.36 -0.33", "O8 -1.176 -1.104 -1.683 -1.37 -0.42", "Hf9 2.467 0.412 2.178 +2.65 -0.30", "Hf10 0.447 -2.184 -2.599 +2.65 -0.27", "Hf11 -2.219 2.572 -0.434 +2.65 -0.21", "Hf12 -0.429 -2.169 2.619 +2.65 -0.28", "Hf13 -2.196 -2.600 -0.424 +2.66 -0.21", "Hf14 -2.640 0.404 2.183 +2.66 -0.21", "Hf15 -1.779 0.409 -3.040 +2.65 -0.21", "O16 -3.395 1.056 0.282 -1.30 -0.21", "O17 4.106 1.530 1.212 -1.36 -0.30"]}, "primitive_cell_Å": ["5.1136 0.0000 -0.0068", "0.0000 5.1816 0.0000", "-0.8647 0.0000 5.2237"], "supercell_matrix": [[-1, 2, -1], [1, 2, 1], [2, -1, -1]], "nearest_image_Å": 12.4}, "run_times": ["r²SCAN relaxation in VASP, with core levels and a triplet's single point (144 atoms): 1,594 s on 16 vCPUs (AMD EPYC).", "r²SCAN relaxation of the perfect cell in VASP, with core levels (144 atoms): 401 s on 16 vCPUs (AMD EPYC).", "r²SCAN single point in VASP, and its Bader charges in critic2, 2 runs (144 atoms): 543 to 600 s each on 16 vCPUs (AMD EPYC).", "r²SCAN single points without a core hole and with each, in VASP, from a semilocal warm-up, 3 runs (144 atoms): 450 to 1,035 s each on 16 vCPUs (AMD EPYC).", "HSE06 single point without a core hole, in VASP, from a semilocal warm-up, 2 runs (144 atoms): 1,545 to 1,773 s each on 16 vCPUs (AMD EPYC).", "HSE06 single point with a core hole, in VASP, from a semilocal warm-up, 5 runs (144 atoms): 1,078 to 2,054 s each on 16 vCPUs (AMD EPYC, Intel Xeon).", "PBEsol single points without a core hole and with each, in VASP, from a semilocal warm-up, 3 runs (144 atoms): 258 to 751 s each on 16 vCPUs (AMD EPYC).", "PBEsol single point without a core hole, in VASP, from a semilocal warm-up (144 atoms): 178 s on 16 vCPUs (AMD EPYC)."]}